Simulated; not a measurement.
{"formula": "LaTm3S6", "space_group": "P2_1/m", "property": "band gap", "method": {"name": "HSE06, without phonons or spin–orbit coupling", "program": "our DFT code", "known_error": "In our tests on six semiconductors with 4f electrons in the core, HSE06's gap was narrower than the measured one, mostly an edge of absorption, by 0.35 eV on average and by up to 0.6."}, "notes": ["Real 4f levels can lie within the gap, and absorb light below it.", "The remaining notes are on the crystal's structure and ground state.", "Tm is calculated as trivalent, with its 4f electrons held in the core, so their moment and levels are left out. Its PAW file is pslibrary's, regenerated with an added f projector that was set by agreement with VASP.", "Tm's empty 4f level may really lie below the conduction band, and narrow the gap."], "structure": {"cell": {"a": 10.996, "b": 3.967, "c": 11.255, "beta": 108.93}, "sites": [["La", "2e", 0.0519, 0.25, 0.1965], ["Tm", "2e", 0.1614, 0.25, 0.5885], ["Tm", "2e", 0.4464, 0.25, 0.3338], ["Tm", "2e", 0.6783, 0.25, 0.0009], ["S", "2e", 0.1227, 0.25, 0.9635], ["S", "2e", 0.3921, 0.25, 0.5556], ["S", "2e", 0.478, 0.25, 0.1111], ["S", "2e", 0.7276, 0.25, 0.7693], ["S", "2e", 0.8003, 0.25, 0.2514], ["S", "2e", 0.918, 0.25, 0.5902]], "relaxed_in": "r²SCAN", "starting_structure": "a calculated one from the Materials Project"}, "values": {"band_gap_eV": 1.8, "gap_type": "direct", "valence_top_at": "Γ", "conduction_bottom_at": "Γ", "least_direct_gap_eV": 1.8}, "ground_state": {"method": "r²SCAN", "program": "our DFT code", "energy_above_hull_meV_per_atom": 0, "band_gap_eV": 1.36, "magnetic_order_without_4f_moments": "none"}, "run_times": {"this_property": ["Our DFT code, HSE06 single point with band energies (20 atoms, 48 k-points, bands at 2 k-points): 6.4 min on 32 vCPUs (AMD EPYC)."]}}